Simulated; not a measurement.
{"formula": "LaAmCl6", "space_group": "P-6", "property": "magnetic ordering temperature, exchange couplings and magnons", "method": {"name": "r²SCAN+rVV10 fit to collinear orders' energies, with a classical Monte Carlo", "program": "The DFT code and UppASD 6.0.2", "known_error": "Our tests had too few crystals with such spins to give its error."}, "notes": ["These values belong to the calculated collinear order, which may well not be the real one, and another order would have others.", "The couplings are from the energies of collinear orders, with the relaxed crystal held. 14 runs were made, in cells of up to 32 atoms. The k-meshes have 24 to 64 points. The order's distortion, which is averaged out of the structure, is left out of these runs too. It lowers the calculated order, so the model can understate that order's stability and its ordering temperature.", "The Curie–Weiss temperature is much rougher than an ordering temperature, and can have the wrong sign where couplings compete.", "With the same couplings, quantum spins S would have mean-field and Curie–Weiss temperatures (S + 1)/S times as large as these classical ones.", "The remaining notes are on the crystal's structure and ground state.", "Nearly all the compounds of Am from which the hull is built are copies of like elements' compounds, so a missing competing phase is likelier than usual.", "A partly filled 5f shell has several states in r²SCAN, and a calculation can end in one that is up to 0.1 eV per atom above the lowest, with another gap and another ranking of the magnetic orders. In our tests against measurement, r²SCAN bound trivalent americium too weakly, by about 0.8 eV for each Am atom, and tetravalent by 0.4. So it can make americium divalent where it really isn't.", "The ground state's moments on americium are the spins alone, without the orbital moments that spin–orbit coupling brings. In trivalent americium, the usual kind, the orbital moment cancels the spin, so americium may really have no moment.", "r²SCAN puts the filled 5f levels of americium too high and the empty ones too low, so the real gap may be much wider than r²SCAN's, as it was by 1.5 to 2 eV in our tests of three dioxides.", "With spin–orbit coupling a gap in r²SCAN+rVV10 is usually too narrow, so it needn't be nearer the real one than the gap without.", "r²SCAN+rVV10 can choose the wrong magnetic order, or give one to a crystal that really has none."], "caution": "Some of these results are doubtful; see the notes after them.", "structure": {"cell": {"a": 7.402, "c": 4.302}, "sites": [["La", "1a", 0, 0, 0], ["Am", "1d", "1/3", "2/3", 0.5], ["Cl", "3j", 0.0562, 0.4233, 0], ["Cl", "3k", 0.2838, 0.2527, 0.5]], "relaxed_in": "r²SCAN+rVV10", "starting_structure": "a guess, made by putting other elements into another crystal's structure, with its cell estimated from like compounds, by learned potentials and a fit to DFT's volumes"}, "values": {"curie_temperature_K": null}, "ground_state": {"method": "r²SCAN+rVV10", "program": "dft", "energy_above_hull_meV_per_atom": 3, "magnetic_order": "ferromagnetic", "kind_of_order_is_decided_in_this_method": false}, "notes_on_the_results": {"notes": ["The fit is too poor for any of the figures below to be given as a value. Such a misfit comes from couplings of more than two spins, from orbitals that are filled differently in different orders, or from longer couplings than could be fitted.", "They are fitted to E = −Σ J e·e over pairs of unit vectors, so a positive J favours parallel spins. There are 4 couplings, out to 8.6 Å, which take in those of longer bonds. Of the couplings, 3 are too small to tell from none, and taken as none. The fit misses the energies by 10 meV per spin, where those energies span 37 meV per spin. The spins are Am 6.0 μB, by the orders' net moments. Spin–orbit coupling is left out, and the functional describes the f moments of Am badly, so what follows may be far from the truth.", "The chief couplings in meV, each with the first atom's number of such neighbours: Am–Am −4.63 (2 at 8.60 Å).", "All of one atom's couplings add up to: Am −9.25 meV.", "Cooled in UppASD, the model ends in a spiral or canted state, 9.3 meV per spin below this order. In that state the Am–Am pairs at 8.60 Å that are parallel in this order have a mean cosine of −1.00. The gain is under twice what the fit misses its own energies by, so it doesn't show which state is really lower.", "In a classical Monte Carlo (UppASD) it is disordered even at a twenty-fifth of the 34 K of mean field, so no ordering temperature or magnons are given. Its couplings of over a twentieth of the strongest join the spins only into chains. The Curie–Weiss temperature is −36 K for these classical spins.", "The remaining notes are on the crystal's structure and ground state.", "The magnetic order is undecided, since the lowest states are too close to rank with confidence.", "A distortion to a lower symmetry strains the crystal by up to 0.4% and shifts atoms by up to 0.03 Å, which is averaged out in the structure that is given."]}, "run_times": {"this_property": ["r²SCAN+rVV10 single point, 14 runs (spin-polarised): from 35 s (16 atoms, 48 k-points) to 6.9 min (32 atoms, 24 k-points) on 16 vCPUs, summing to 36 min.", "UppASD, classical Heisenberg Monte Carlo temperature scan with the model's ground state (1 spin and 1 coupling per cell, supercells of some thousands of spins): 13 s on 16 vCPUs (AMD EPYC).", "Together these used 9.6 vCPU-hours."]}}